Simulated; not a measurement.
{"material": "VNi₃ on Si(110)", "family": "metallic compounds on silicon and germanium", "design": {"semiconductor": "Si", "face": "(110)", "contact": "VNi3"}, "name": "VNi₃ on Si(110)", "semiconductor": "Si", "semiconductor_face": "(110)", "contact": "VNi3", "contact_structure": "relaxed from COD 1537762", "contact_space_group": "I4/mmm", "spin": "none, so any magnetic order is left out", "terminating_element": null, "segregated_element": null, "method": "Periodic cells of alternating semiconductor and contact, each with two interfaces and its own orientation of the contact, which takes the strain. The learned potential PET-MAD chose each cell's endings and arrangement. Our DFT code then relaxed all but the semiconductor's middle in r²SCAN (PAW, 480 eV). A barrier joins r²SCAN's Fermi level to the bulk's HSE06 band edges through the electrostatic potential in that middle, with spin–orbit coupling in the valence edge. It and the interface energy are means of the cell's two interfaces. The interface energy is against the bulk semiconductor and the strained contact, whose strain energy is the learned potential's, at the chemical potentials given, which are in the middle of any range that is left free, and against the pure element for any added atoms. That with no reservoir has each cell at the potentials that favour it least, of those that the two crystals allow. A relaxation has settled once its forces are under 0.12 eV/Å and the next step promises under 0.03 eV, or once they are under 0.35 eV/Å and two steps have gained under 0.03 eV.", "check_against_measurements": {"summary": "This method failed its comparison with measurements on such contacts. Against published barriers of 12 compound contacts on Si and Ge, half of them sputtered nitrides and most with one reading, it was 0.30 eV off (root mean square). The difference between two contacts was 0.36 eV off, which is worse than the 0.26 eV of predicting none, and had the right sign in only 7 of 18 pairs that differ by 0.2 eV or more. Three of the nitrides, including the worst miss, had an amorphous layer at the interface, which the calculation lacks, but it fails without them too. SiGe and interface energies are unchecked. So these values are this method's, and aren't known to be a real contact's.", "properties": {}}, "notes": ["every interface is clean and at 0 K; the search lets the outer 3 to 4 Å of each crystal mix, which for a reactive metal can take up most or all of the contact, as that may be only 11 Å thick", "the search is short and can miss the lowest arrangement, and the barriers have no image lowering or band bending", "the k-mesh is shifted to leave out the zone's centre, so states at a band's very edge aren't sampled; a negative barrier means that the Fermi level lies in the band, and its size is rough", "VASP supplied the band edges' small steps from the k-mesh to the true extrema, and the spin–orbit shift"], "caution": "Some of these results are doubtful; see the notes after them.", "electron_barrier_eV": 0.6, "hole_barrier_eV": 0.52, "hse06_band_gap_eV": 1.12, "interface_energy_J_per_m2": -0.38, "interface_energy_with_no_reservoir_J_per_m2": -0.14, "values_are": "means over the cells", "cells_without_a_result": 0, "barrier_standard_error_eV": 0.1, "barrier_standard_error_is": "from the 0.14 eV by which such a contact's cells usually scatter", "chemical_potentials_against_the_elements_eV": {"Si": 0.0, "V": -0.45, "Ni": -0.15}, "cells": [{"contact_face": "(101)", "contact_strains_percent": [3.9, -3.1], "area_angstrom2": 41.8, "formula": "Ni46Si50V12", "electron_barrier_eV": 0.62, "hole_barrier_eV": 0.49, "interface_energy_J_per_m2": -0.37, "rough_electron_barriers_at_the_semiconductors_upper_and_lower_faces_from_the_field_in_its_middle_eV": [0.8, 0.45], "depth_of_the_deepest_atom_whose_bonding_differs_from_the_bulks_angstrom": 3.9, "k_mesh": [4, 4, 1], "largest_force_eV_per_angstrom": 0.086, "relaxation_settled": true, "thickest_mixed_layer_angstrom": 3.3, "contact_atoms": 58, "contact_atoms_over_3.6_angstrom_from_the_semiconductors": 26, "structure_from_the_learned_potential": {"lattice_angstrom": [[3.846, 5.44, 0.0], [-3.846, 5.44, 0.0], [-1.447, 1.853, 36.923]], "species": ["Ni", "Ni", "Ni", "V", "V", "V", "Ni", "Ni", "Ni", "Si", "Ni", "Ni", "Si", "Ni", "Si", "Ni", "Ni", "Si", "Si", "Si", "Ni", "Ni", "Si", "Si", "Si", "Si", "Si", "Si", "Si", "Si", "Si", "Si", "Si", "Si", "Si", "Si", "Si", "Si", "Si", "Si", "Si", "Si", "Si", "Si", "Si", "Si", "Si", "Si", "Si", "Si", "Si", "Si", "Si", "Si", "Si", "Si", "Si", "Si", "Si", "Si", "Ni", "Si", "Ni", "Ni", "Ni", "Si", "Si", "Si", "Si", "Ni", "Ni", "Si", "Ni", "Ni", "Ni", "V", "V", "V", "Ni", "Ni", "Ni", "Ni", "Ni", "Ni", "Ni", "Ni", "Ni", "V", "V", "V", "Ni", "Ni", "Ni", "Ni", "Ni", "Ni", "Ni", "Ni", "Ni", "V", "V", "V", "Ni", "Ni", "Ni", "Ni", "Ni", "Ni"], "cartesian_positions_angstrom": [[-0.218, 5.669, -14.774], [-0.203, 9.292, -14.706], [-0.213, 2.007, -14.662], [1.339, 3.778, -14.013], [1.352, 7.547, -13.896], [-2.52, 5.682, -13.893], [-0.917, 3.856, -13.186], [-1.002, 7.461, -13.178], [2.771, 5.63, -13.174], [0.424, 5.63, -12.532], [-3.283, 3.993, -12.312], [0.514, 1.98, -11.993], [2.262, 3.637, -11.605], [-1.58, 5.499, -11.398], [-1.573, 2.85, -11.288], [0.121, 7.398, -10.978], [2.022, 5.813, -10.879], [-3.548, 5.425, -10.33], [-1.914, 7.307, -9.968], [0.031, 5.472, -9.763], [-1.952, 4.137, -9.275], [-0.324, 2.154, -9.495], [2.25, 5.827, -8.667], [-0.02, 9.616, -7.852], [0.014, 4.143, -7.749], [-1.934, 8.156, -7.763], [-1.854, 2.544, -7.703], [-1.93, 6.807, -5.808], [1.938, 6.773, -5.711], [-3.818, 5.406, -5.8], [-0.014, 5.45, -5.771], [0.0, 9.519, -3.846], [0.0, 4.08, -3.846], [1.923, 2.72, -3.846], [-1.923, 2.72, -3.846], [-1.923, 6.8, -1.923], [1.923, 6.8, -1.923], [-3.846, 5.44, -1.923], [0.0, 5.44, -1.923], [0.0, 9.519, 0.0], [0.0, 4.08, 0.0], [-1.923, 8.159, 0.0], [-1.923, 2.72, 0.0], [-1.923, 6.8, 1.923], [1.923, 6.8, 1.923], [-3.846, 5.44, 1.923], [0.0, 5.44, 1.923], [0.0, 9.519, 3.846], [0.0, 4.08, 3.846], [-1.923, 8.159, 3.846], [-1.923, 2.72, 3.846], [-1.923, 6.828, 5.769], [1.918, 6.774, 5.788], [-3.826, 5.436, 5.768], [-0.032, 5.443, 5.754], [-1.893, 8.257, 7.662], [-0.045, 4.086, 7.66], [-1.737, 2.397, 7.934], [-3.946, 4.418, 7.882], [-2.357, 6.889, 9.522], [0.077, 7.939, 9.132], [-0.088, 5.597, 9.454], [-0.705, 0.658, 9.304], [1.866, 3.472, 10.548], [-2.364, 4.61, 9.642], [2.029, 7.692, 10.445], [3.592, 5.405, 11.375], [-0.367, 4.057, 11.345], [-0.238, 7.614, 11.407], [1.243, 5.733, 11.545], [1.325, 9.284, 12.083], [1.278, 2.07, 12.233], [2.876, 7.425, 12.733], [-1.0, 5.796, 12.815], [2.807, 3.868, 12.893], [-3.287, 5.654, 13.751], [0.586, 7.487, 13.755], [0.508, 3.95, 13.729], [2.082, 5.695, 14.405], [-1.751, 3.88, 14.451], [-1.759, 7.52, 14.479], [-0.23, 5.707, 15.216], [-0.225, 9.316, 15.221], [-0.235, 2.068, 15.179], [-2.52, 5.696, 16.02], [1.321, 3.89, 16.003], [1.33, 7.505, 16.016], [2.875, 5.699, 16.771], [-0.968, 3.878, 16.783], [-0.968, 7.516, 16.808], [0.595, 9.324, 17.563], [0.585, 2.071, 17.542], [0.592, 5.698, 17.563], [-1.71, 5.696, 18.332], [2.137, 3.89, 18.333], [2.14, 7.509, 18.342], [3.68, 5.696, 19.105], [-0.166, 3.881, 19.105], [-0.166, 7.514, 19.111], [1.396, 5.704, 19.896], [1.397, 9.318, 19.902], [1.387, 2.07, 19.85], [2.962, 3.898, 20.678], [-0.888, 2.071, 20.685], [-0.899, 5.688, 20.648], [-3.191, 5.705, 21.442], [0.649, 3.875, 21.429], [0.65, 7.517, 21.432]]}, "structure_relaxed_in_r2scan": {"lattice_angstrom": [[3.846, 5.44, 0.0], [-3.846, 5.44, 0.0], [-1.466, 1.845, 36.95]], "species": ["Ni", "Ni", "Ni", "V", "V", "V", "Ni", "Ni", "Ni", "Si", "Ni", "Ni", "Si", "Ni", "Si", "Ni", "Ni", "Si", "Si", "Si", "Ni", "Ni", "Si", "Si", "Si", "Si", "Si", "Si", "Si", "Si", "Si", "Si", "Si", "Si", "Si", "Si", "Si", "Si", "Si", "Si", "Si", "Si", "Si", "Si", "Si", "Si", "Si", "Si", "Si", "Si", "Si", "Si", "Si", "Si", "Si", "Si", "Si", "Si", "Si", "Si", "Ni", "Si", "Ni", "Ni", "Ni", "Si", "Si", "Si", "Si", "Ni", "Ni", "Si", "Ni", "Ni", "Ni", "V", "V", "V", "Ni", "Ni", "Ni", "Ni", "Ni", "Ni", "Ni", "Ni", "Ni", "V", "V", "V", "Ni", "Ni", "Ni", "Ni", "Ni", "Ni", "Ni", "Ni", "Ni", "V", "V", "V", "Ni", "Ni", "Ni", "Ni", "Ni", "Ni"], "cartesian_positions_angstrom": [[-0.216, 5.682, -14.774], [-0.195, 9.302, -14.716], [-0.191, 2.005, -14.65], [1.353, 3.77, -14.032], [1.381, 7.566, -13.897], [-2.49, 5.684, -13.904], [-0.893, 3.848, -13.18], [-0.978, 7.482, -13.211], [2.79, 5.627, -13.167], [0.443, 5.635, -12.553], [-3.263, 3.978, -12.321], [0.557, 1.97, -11.99], [2.289, 3.66, -11.636], [-1.548, 5.473, -11.385], [-1.551, 2.877, -11.247], [0.122, 7.368, -10.994], [2.043, 5.83, -10.895], [-3.527, 5.434, -10.345], [-1.902, 7.328, -10.015], [0.068, 5.478, -9.708], [-1.924, 4.171, -9.236], [-0.261, 2.179, -9.467], [2.333, 5.828, -8.688], [-0.045, 9.588, -7.846], [-0.029, 4.125, -7.698], [-1.982, 8.141, -7.767], [-1.826, 2.535, -7.692], [-1.965, 6.8, -5.804], [1.91, 6.776, -5.715], [-3.846, 5.389, -5.802], [-0.042, 5.45, -5.755], [0.0, 9.519, -3.846], [0.0, 4.08, -3.846], [1.923, 2.72, -3.846], [-1.923, 2.72, -3.846], [-1.923, 6.8, -1.923], [1.923, 6.8, -1.923], [-3.846, 5.44, -1.923], [0.0, 5.44, -1.923], [0.0, 9.519, 0.0], [0.0, 4.08, 0.0], [-1.923, 8.159, 0.0], [-1.923, 2.72, 0.0], [-1.923, 6.8, 1.923], [1.923, 6.8, 1.923], [-3.846, 5.44, 1.923], [0.0, 5.44, 1.923], [0.0, 9.519, 3.846], [0.0, 4.08, 3.846], [-1.923, 8.159, 3.846], [-1.923, 2.72, 3.846], [-1.912, 6.823, 5.746], [1.928, 6.782, 5.781], [-3.816, 5.438, 5.761], [-0.017, 5.44, 5.751], [-1.877, 8.263, 7.605], [-0.036, 4.077, 7.649], [-1.718, 2.358, 7.936], [-3.963, 4.453, 7.885], [-2.299, 6.91, 9.459], [0.069, 7.957, 9.135], [-0.064, 5.608, 9.421], [-0.634, 0.682, 9.336], [1.84, 3.446, 10.617], [-2.313, 4.603, 9.668], [2.036, 7.698, 10.423], [3.578, 5.346, 11.375], [-0.379, 4.075, 11.329], [-0.256, 7.626, 11.414], [1.226, 5.763, 11.536], [1.316, 9.25, 12.097], [1.267, 2.065, 12.277], [2.863, 7.402, 12.717], [-1.005, 5.788, 12.839], [2.792, 3.881, 12.925], [-3.294, 5.631, 13.767], [0.573, 7.48, 13.789], [0.494, 3.975, 13.755], [2.074, 5.697, 14.412], [-1.752, 3.88, 14.457], [-1.757, 7.516, 14.49], [-0.236, 5.708, 15.242], [-0.228, 9.309, 15.243], [-0.239, 2.067, 15.172], [-2.536, 5.693, 16.023], [1.309, 3.89, 16.01], [1.326, 7.51, 16.026], [2.869, 5.698, 16.796], [-0.973, 3.875, 16.803], [-0.974, 7.518, 16.839], [0.59, 9.32, 17.594], [0.576, 2.07, 17.56], [0.585, 5.702, 17.59], [-1.714, 5.691, 18.35], [2.133, 3.891, 18.356], [2.136, 7.51, 18.364], [3.676, 5.699, 19.117], [-0.173, 3.879, 19.11], [-0.17, 7.512, 19.128], [1.389, 5.702, 19.913], [1.39, 9.317, 19.926], [1.381, 2.067, 19.862], [2.966, 3.897, 20.708], [-0.89, 2.068, 20.706], [-0.902, 5.688, 20.669], [-3.193, 5.698, 21.457], [0.643, 3.877, 21.427], [0.645, 7.514, 21.456]]}}, {"contact_face": "(101)", "contact_strains_percent": [6.0, -5.0], "area_angstrom2": 83.7, "formula": "Ni86Si103V24", "electron_barrier_eV": 0.57, "hole_barrier_eV": 0.55, "interface_energy_J_per_m2": -0.39, "depth_of_the_deepest_atom_whose_bonding_differs_from_the_bulks_angstrom": 3.9, "k_mesh": [4, 2, 1], "largest_force_eV_per_angstrom": 0.097, "relaxation_settled": true, "thickest_mixed_layer_angstrom": 4.3, "contact_atoms": 110, "contact_atoms_over_3.6_angstrom_from_the_semiconductors": 51, "structure_from_the_learned_potential": {"lattice_angstrom": [[3.846, 5.44, 0.0], [-11.539, 5.44, 0.0], [5.015, -1.393, 37.584]], "species": ["Ni", "Ni", "Ni", "Ni", "Ni", "Ni", "Ni", "Ni", "Ni", "Ni", "Ni", "Ni", "V", "V", "V", "V", "V", "V", "Si", "Ni", "Ni", "Ni", "Ni", "Si", "Si", "Si", "Ni", "Si", "Ni", "Ni", "Si", "Si", "Ni", "Ni", "Si", "Ni", "Ni", "Ni", "Si", "Si", "Si", "Si", "Si", "Si", "Si", "Si", "Ni", "Si", "Si", "Si", "Si", "Si", "Si", "Si", "Si", "Si", "Si", "Si", "Si", "Si", "Si", "Si", "Si", "Si", "Si", "Si", "Si", "Si", "Si", "Si", "Si", "Si", "Si", "Si", "Si", "Si", "Si", "Si", "Si", "Si", "Si", "Si", "Si", "Si", "Si", "Si", "Si", "Si", "Si", "Si", "Si", "Si", "Si", "Si", "Si", "Si", "Si", "Si", "Si", "Si", "Si", "Si", "Si", "Si", "Si", "Si", "Si", "Si", "Si", "Si", "Si", "Si", "Si", "Si", "Si", "Si", "Si", "Si", "Si", "Si", "Si", "Si", "Si", "Si", "Si", "Si", "Si", "Ni", "Ni", "Ni", "Ni", "Ni", "Ni", "Ni", "Si", "Ni", "Si", "Si", "Ni", "Si", "Si", "Si", "Ni", "Ni", "Ni", "Ni", "Si", "Ni", "Ni", "Ni", "Ni", "Ni", "Ni", "V", "V", "V", "V", "V", "V", "Ni", "Ni", "Ni", "Ni", "Ni", "Ni", "Ni", "Ni", "Ni", "Ni", "Ni", "Ni", "Ni", "Ni", "Ni", "Ni", "Ni", "Ni", "V", "V", "V", "V", "V", "V", "Ni", "Ni", "Ni", "Ni", "Ni", "Ni", "Ni", "Ni", "Ni", "Ni", "Ni", "Ni", "Ni", "Ni", "Ni", "Ni", "Ni", "Ni", "V", "V", "V", "V", "V", "V", "Ni", "Ni", "Ni", "Ni", "Ni", "Ni"], "cartesian_positions_angstrom": [[-7.905, 8.983, -15.428], [-3.467, 8.065, -15.398], [-9.791, 6.295, -15.423], [-5.343, 5.413, -15.382], [-2.741, 1.776, -15.387], [-0.901, 4.432, -15.358], [-7.753, 4.954, -14.632], [3.145, 5.787, -14.644], [-3.321, 4.074, -14.654], [1.253, 3.174, -14.694], [-1.363, 6.73, -14.592], [-5.786, 7.629, -14.556], [-5.71, 3.607, -13.96], [-6.395, 9.846, -13.751], [-8.07, 7.362, -13.719], [0.75, 5.378, -13.784], [-3.687, 6.258, -13.75], [-1.046, 2.59, -13.698], [-3.605, 2.361, -13.284], [-4.064, 8.537, -13.04], [-10.478, 6.79, -13.233], [-1.773, 4.864, -13.051], [-6.091, 5.767, -12.897], [-8.332, 5.214, -12.447], [3.098, 5.656, -12.351], [1.651, 3.4, -12.47], [-1.644, 7.218, -12.103], [-6.038, 7.95, -12.041], [-4.198, 4.3, -12.076], [1.205, 6.722, -11.545], [-0.156, 4.706, -11.541], [-6.39, 3.673, -11.375], [-4.025, 6.863, -11.234], [-7.931, 9.148, -11.383], [-2.228, 3.484, -11.219], [-7.719, 6.773, -11.013], [-0.165, 2.293, -11.231], [-10.125, 5.644, -11.197], [-9.569, 7.797, -10.219], [-3.609, 5.086, -9.892], [-7.303, 5.057, -9.699], [-5.723, 6.845, -9.734], [-2.01, 6.892, -9.778], [-7.653, 10.661, -9.539], [0.073, 5.775, -9.504], [-1.63, 1.474, -9.485], [-9.268, 6.029, -8.929], [-5.773, 8.092, -7.712], [-1.988, 8.166, -7.769], [0.081, 4.173, -7.701], [-3.883, 4.075, -7.773], [1.934, 2.677, -7.767], [-7.776, 4.092, -7.633], [-7.668, 9.445, -7.574], [-1.873, 2.846, -7.636], [-5.754, 6.777, -5.768], [-1.924, 6.808, -5.81], [-9.634, 6.793, -5.796], [-1.898, 1.398, -5.767], [-7.701, 5.465, -5.745], [-3.841, 5.421, -5.811], [-11.543, 5.444, -5.738], [0.029, 5.477, -5.758], [-7.693, 4.08, -3.846], [-3.846, 4.08, -3.846], [-7.693, 9.519, -3.846], [0.0, 4.08, -3.846], [-5.77, 8.159, -3.846], [-5.77, 2.72, -3.846], [-9.616, 8.159, -3.846], [-1.923, 2.72, -3.846], [-5.77, 6.8, -1.923], [-1.923, 6.8, -1.923], [-9.616, 6.8, -1.923], [-1.923, 1.36, -1.923], [-7.693, 5.44, -1.923], [-3.846, 5.44, -1.923], [-11.539, 5.44, -1.923], [0.0, 5.44, -1.923], [-7.693, 4.08, 0.0], [-3.846, 4.08, 0.0], [-7.693, 9.519, 0.0], [0.0, 4.08, 0.0], [-5.77, 8.159, 0.0], [-5.77, 2.72, 0.0], [-9.616, 8.159, 0.0], [-1.923, 2.72, 0.0], [-5.77, 6.8, 1.923], [-1.923, 6.8, 1.923], [-9.616, 6.8, 1.923], [-1.923, 1.36, 1.923], [-7.693, 5.44, 1.923], [-3.846, 5.44, 1.923], [-11.539, 5.44, 1.923], [0.0, 5.44, 1.923], [-7.693, 4.08, 3.846], [-3.846, 4.08, 3.846], [-7.693, 9.519, 3.846], [0.0, 4.08, 3.846], [-5.77, 8.159, 3.846], [-5.77, 2.72, 3.846], [-9.616, 8.159, 3.846], [-1.923, 2.72, 3.846], [-5.761, 6.793, 5.744], [-1.941, 6.741, 5.756], [-9.629, 6.837, 5.808], [-1.916, 1.351, 5.782], [-7.707, 5.508, 5.706], [-3.866, 5.402, 5.766], [-11.532, 5.464, 5.742], [0.015, 5.422, 5.839], [-3.893, 3.939, 7.624], [-5.769, 8.224, 7.592], [-7.72, 9.528, 7.624], [-7.719, 4.158, 7.575], [-1.883, 2.719, 7.696], [-2.036, 8.122, 7.644], [0.031, 4.075, 7.814], [-9.592, 8.131, 7.802], [-4.072, 5.069, 9.617], [-5.182, 7.214, 9.602], [-2.722, 7.09, 9.65], [-7.85, 5.192, 9.69], [-7.824, 10.463, 9.744], [-1.469, 1.889, 9.84], [-9.166, 7.173, 10.007], [-0.153, 4.797, 10.141], [-5.128, 3.175, 10.512], [-2.198, 5.269, 10.885], [-5.953, 5.551, 10.934], [-3.953, 8.614, 10.954], [0.338, 1.368, 11.035], [1.866, 5.479, 11.081], [-9.824, 4.721, 11.179], [-3.286, 1.991, 11.372], [-8.157, 8.936, 11.333], [-6.194, 7.821, 11.743], [1.013, 3.391, 11.796], [-1.31, 3.222, 11.845], [-3.972, 4.381, 12.044], [-1.993, 7.109, 12.11], [-7.893, 5.109, 12.207], [-0.136, 5.56, 12.5], [-8.999, 7.107, 12.547], [-4.251, 6.604, 12.616], [-6.16, 3.836, 12.792], [-7.584, 10.674, 12.747], [-4.911, 8.841, 13.441], [-2.358, 5.202, 13.469], [-6.628, 6.332, 13.466], [-4.149, 2.553, 13.479], [2.034, 4.31, 13.491], [0.261, 1.888, 13.496], [-2.127, 1.242, 14.064], [-7.367, 8.495, 14.164], [-0.339, 3.961, 14.316], [-9.244, 5.698, 14.358], [-4.696, 4.873, 14.409], [-2.809, 7.55, 14.424], [-7.111, 4.418, 15.046], [-0.664, 6.2, 15.038], [-7.765, 10.767, 15.037], [-2.596, 3.442, 15.091], [-9.624, 7.999, 15.098], [-5.105, 7.109, 15.128], [-3.019, 5.732, 15.887], [-0.545, 2.119, 15.827], [-7.528, 6.714, 15.806], [-4.976, 3.032, 15.872], [1.42, 4.886, 15.79], [-5.671, 9.343, 15.83], [-0.958, 4.41, 16.65], [-9.97, 6.208, 16.647], [-5.471, 5.311, 16.676], [-2.89, 1.67, 16.625], [-8.014, 8.969, 16.623], [-3.515, 8.059, 16.684], [1.142, 3.052, 17.409], [-7.856, 4.88, 17.408], [-3.338, 3.934, 17.452], [3.044, 5.769, 17.447], [-5.902, 7.578, 17.472], [-1.399, 6.672, 17.449], [0.693, 5.302, 18.206], [-8.288, 7.134, 18.194], [-3.791, 6.214, 18.228], [-1.229, 2.592, 18.211], [-6.36, 9.839, 18.224], [-5.702, 3.5, 18.239], [-1.704, 4.868, 19.022], [-10.682, 6.682, 19.011], [-6.212, 5.775, 19.026], [-3.612, 2.146, 19.016], [-8.753, 9.408, 19.008], [-4.262, 8.521, 19.023], [0.388, 3.522, 19.807], [-8.59, 5.357, 19.806], [-4.066, 4.418, 19.826], [-1.54, 0.806, 19.803], [-6.673, 8.055, 19.827], [-2.164, 7.146, 19.808], [-9.048, 7.608, 20.576], [-6.436, 3.974, 20.601], [-1.974, 3.059, 20.596], [-7.104, 10.307, 20.613], [-4.547, 6.685, 20.567], [-0.073, 5.79, 20.568], [2.05, 4.439, 21.373], [-6.929, 6.23, 21.403], [-2.402, 5.336, 21.405], [0.102, 1.697, 21.369], [-5.009, 8.986, 21.368], [-4.359, 2.592, 21.41]]}, "structure_relaxed_in_r2scan": {"lattice_angstrom": [[3.846, 5.44, 0.0], [-11.539, 5.44, 0.0], [4.987, -1.367, 37.592]], "species": ["Ni", "Ni", "Ni", "Ni", "Ni", "Ni", "Ni", "Ni", "Ni", "Ni", "Ni", "Ni", "V", "V", "V", "V", "V", "V", "Si", "Ni", "Ni", "Ni", "Ni", "Si", "Si", "Si", "Ni", "Si", "Ni", "Ni", "Si", "Si", "Ni", "Ni", "Si", "Ni", "Ni", "Ni", "Si", "Si", "Si", "Si", "Si", "Si", "Si", "Si", "Ni", "Si", "Si", "Si", "Si", "Si", "Si", "Si", "Si", "Si", "Si", "Si", "Si", "Si", "Si", "Si", "Si", "Si", "Si", "Si", "Si", "Si", "Si", "Si", "Si", "Si", "Si", "Si", "Si", "Si", "Si", "Si", "Si", "Si", "Si", "Si", "Si", "Si", "Si", "Si", "Si", "Si", "Si", "Si", "Si", "Si", "Si", "Si", "Si", "Si", "Si", "Si", "Si", "Si", "Si", "Si", "Si", "Si", "Si", "Si", "Si", "Si", "Si", "Si", "Si", "Si", "Si", "Si", "Si", "Si", "Si", "Si", "Si", "Si", "Si", "Si", "Si", "Si", "Si", "Si", "Si", "Ni", "Ni", "Ni", "Ni", "Ni", "Ni", "Ni", "Si", "Ni", "Si", "Si", "Ni", "Si", "Si", "Si", "Ni", "Ni", "Ni", "Ni", "Si", "Ni", "Ni", "Ni", "Ni", "Ni", "Ni", "V", "V", "V", "V", "V", "V", "Ni", "Ni", "Ni", "Ni", "Ni", "Ni", "Ni", "Ni", "Ni", "Ni", "Ni", "Ni", "Ni", "Ni", "Ni", "Ni", "Ni", "Ni", "V", "V", "V", "V", "V", "V", "Ni", "Ni", "Ni", "Ni", "Ni", "Ni", "Ni", "Ni", "Ni", "Ni", "Ni", "Ni", "Ni", "Ni", "Ni", "Ni", "Ni", "Ni", "V", "V", "V", "V", "V", "V", "Ni", "Ni", "Ni", "Ni", "Ni", "Ni"], "cartesian_positions_angstrom": [[-7.923, 8.974, -15.493], [-3.484, 8.042, -15.413], [-9.785, 6.282, -15.441], [-5.324, 5.412, -15.392], [-2.74, 1.782, -15.379], [-0.904, 4.415, -15.379], [-7.74, 4.936, -14.666], [3.145, 5.775, -14.642], [-3.331, 4.065, -14.636], [1.252, 3.157, -14.685], [-1.367, 6.72, -14.574], [-5.773, 7.61, -14.559], [-5.713, 3.596, -13.973], [-6.479, 9.798, -13.766], [-8.06, 7.43, -13.726], [0.754, 5.369, -13.747], [-3.702, 6.269, -13.742], [-1.029, 2.591, -13.675], [-3.607, 2.348, -13.26], [-4.094, 8.566, -13.059], [-10.441, 6.743, -13.241], [-1.779, 4.87, -13.053], [-6.114, 5.745, -12.959], [-8.399, 5.271, -12.534], [3.103, 5.651, -12.35], [1.647, 3.383, -12.458], [-1.647, 7.182, -12.085], [-6.021, 7.922, -12.029], [-4.19, 4.29, -12.069], [1.211, 6.705, -11.52], [-0.158, 4.668, -11.537], [-6.416, 3.658, -11.408], [-4.017, 6.9, -11.242], [-7.924, 9.137, -11.372], [-2.214, 3.472, -11.208], [-7.705, 6.74, -11.065], [-0.132, 2.287, -11.228], [-10.136, 5.611, -11.18], [-9.533, 7.783, -10.222], [-3.623, 5.106, -9.897], [-7.28, 5.04, -9.716], [-5.744, 6.858, -9.733], [-1.997, 6.854, -9.768], [-7.674, 10.632, -9.538], [0.083, 5.76, -9.487], [-1.633, 1.445, -9.462], [-9.228, 6.011, -8.939], [-5.777, 8.088, -7.706], [-1.99, 8.15, -7.768], [0.088, 4.161, -7.694], [-3.904, 4.088, -7.771], [1.938, 2.654, -7.757], [-7.774, 4.086, -7.626], [-7.678, 9.432, -7.549], [-1.885, 2.856, -7.643], [-5.755, 6.78, -5.763], [-1.925, 6.805, -5.808], [-9.628, 6.796, -5.77], [-1.902, 1.404, -5.771], [-7.7, 5.459, -5.742], [-3.846, 5.422, -5.806], [-11.541, 5.454, -5.731], [0.028, 5.477, -5.762], [-7.693, 4.08, -3.846], [-3.846, 4.08, -3.846], [-7.693, 9.519, -3.846], [0.0, 4.08, -3.846], [-5.77, 8.159, -3.846], [-5.77, 2.72, -3.846], [-9.616, 8.159, -3.846], [-1.923, 2.72, -3.846], [-5.77, 6.8, -1.923], [-1.923, 6.8, -1.923], [-9.616, 6.8, -1.923], [-1.923, 1.36, -1.923], [-7.693, 5.44, -1.923], [-3.846, 5.44, -1.923], [-11.539, 5.44, -1.923], [0.0, 5.44, -1.923], [-7.693, 4.08, 0.0], [-3.846, 4.08, 0.0], [-7.693, 9.519, 0.0], [0.0, 4.08, 0.0], [-5.77, 8.159, 0.0], [-5.77, 2.72, 0.0], [-9.616, 8.159, 0.0], [-1.923, 2.72, 0.0], [-5.77, 6.8, 1.923], [-1.923, 6.8, 1.923], [-9.616, 6.8, 1.923], [-1.923, 1.36, 1.923], [-7.693, 5.44, 1.923], [-3.846, 5.44, 1.923], [-11.539, 5.44, 1.923], [0.0, 5.44, 1.923], [-7.693, 4.08, 3.846], [-3.846, 4.08, 3.846], [-7.693, 9.519, 3.846], [0.0, 4.08, 3.846], [-5.77, 8.159, 3.846], [-5.77, 2.72, 3.846], [-9.616, 8.159, 3.846], [-1.923, 2.72, 3.846], [-5.76, 6.792, 5.747], [-1.941, 6.739, 5.737], [-9.63, 6.84, 5.806], [-1.909, 1.354, 5.773], [-7.706, 5.501, 5.707], [-3.866, 5.395, 5.768], [-11.529, 5.46, 5.738], [0.017, 5.432, 5.822], [-3.886, 3.932, 7.632], [-5.77, 8.215, 7.601], [-7.724, 9.526, 7.617], [-7.711, 4.142, 7.574], [-1.865, 2.715, 7.693], [-2.022, 8.103, 7.62], [0.03, 4.105, 7.798], [-9.608, 8.134, 7.796], [-4.062, 5.071, 9.622], [-5.164, 7.236, 9.636], [-2.697, 7.083, 9.632], [-7.844, 5.206, 9.674], [-7.826, 10.46, 9.742], [-1.446, 1.871, 9.834], [-9.132, 7.177, 9.977], [-0.14, 4.75, 10.15], [-5.093, 3.155, 10.566], [-2.178, 5.271, 10.898], [-5.947, 5.562, 10.944], [-3.883, 8.617, 10.951], [0.372, 1.363, 11.036], [1.857, 5.459, 11.064], [-9.819, 4.652, 11.129], [-3.255, 1.994, 11.362], [-8.153, 8.913, 11.326], [-6.197, 7.814, 11.771], [1.043, 3.383, 11.839], [-1.252, 3.228, 11.81], [-4.019, 4.446, 12.044], [-2.049, 7.132, 12.107], [-7.906, 5.122, 12.174], [-0.136, 5.563, 12.495], [-9.028, 7.092, 12.565], [-4.287, 6.628, 12.687], [-6.184, 3.855, 12.843], [-7.522, 10.649, 12.727], [-4.925, 8.884, 13.448], [-2.364, 5.206, 13.447], [-6.663, 6.328, 13.484], [-4.148, 2.575, 13.436], [2.076, 4.337, 13.498], [0.232, 1.854, 13.506], [-2.13, 1.232, 14.073], [-7.358, 8.492, 14.208], [-0.312, 3.96, 14.326], [-9.206, 5.709, 14.4], [-4.705, 4.892, 14.432], [-2.806, 7.562, 14.451], [-7.113, 4.41, 15.079], [-0.664, 6.204, 15.016], [-7.728, 10.767, 15.027], [-2.588, 3.444, 15.061], [-9.642, 8.01, 15.085], [-5.098, 7.115, 15.126], [-3.008, 5.723, 15.892], [-0.545, 2.109, 15.832], [-7.512, 6.726, 15.823], [-4.947, 3.03, 15.858], [1.438, 4.904, 15.787], [-5.676, 9.333, 15.848], [-0.953, 4.411, 16.639], [-9.97, 6.216, 16.654], [-5.472, 5.316, 16.68], [-2.908, 1.682, 16.626], [-8.029, 8.981, 16.629], [-3.518, 8.06, 16.691], [1.137, 3.062, 17.412], [-7.87, 4.893, 17.43], [-3.335, 3.94, 17.457], [3.044, 5.776, 17.462], [-5.901, 7.585, 17.498], [-1.408, 6.68, 17.448], [0.693, 5.306, 18.202], [-8.294, 7.143, 18.201], [-3.803, 6.218, 18.228], [-1.227, 2.592, 18.21], [-6.367, 9.842, 18.233], [-5.701, 3.507, 18.23], [-1.714, 4.871, 19.017], [-10.693, 6.691, 19.014], [-6.234, 5.777, 19.028], [-3.618, 2.153, 19.02], [-8.769, 9.416, 19.011], [-4.267, 8.535, 19.028], [0.38, 3.532, 19.812], [-8.61, 5.371, 19.821], [-4.08, 4.424, 19.826], [-1.554, 0.811, 19.81], [-6.686, 8.058, 19.834], [-2.177, 7.154, 19.79], [-9.05, 7.616, 20.586], [-6.442, 3.982, 20.605], [-1.982, 3.067, 20.596], [-7.111, 10.309, 20.611], [-4.562, 6.691, 20.553], [-0.087, 5.797, 20.542], [2.053, 4.444, 21.384], [-6.931, 6.235, 21.413], [-2.399, 5.352, 21.391], [0.08, 1.706, 21.38], [-5.039, 9.0, 21.385], [-4.382, 2.588, 21.405]]}}], "notes_on_the_results": {"notes": ["in all of its cells the two crystals have mixed, so the interface isn't abrupt: the barrier there is that of the mixed layer found, and not of the contact's own crystal and face, and the interface energy includes the heat of that reaction, as far as this thin cell and short search let it go", "the search could add or remove atoms at the chemical potentials given, as if from a reservoir, and the interface energy includes what that gained; had the two crystals been their only source, with pure elements left over, the same cells would give −0.14 J/m², or less if those elements reacted in turn"]}, "run_times": ["structure search with the learned potential PET-MAD, 5 runs (108 to 215 atoms): 459 to 954 s each on 16 vCPUs (Intel Xeon).", "r²SCAN relaxation in our DFT code, 2 runs (108 to 213 atoms): 55 to 537 s each on 16 vCPUs (AMD EPYC, Intel Xeon).", "r²SCAN single point in our DFT code (108 atoms): 363 s on 16 vCPUs (AMD EPYC).", "r²SCAN single point in our DFT code (213 atoms): 244 s on 16 vCPUs (AMD EPYC)."]}